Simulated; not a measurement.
{"formula": "CeEuN2", "space_group": "R-3m", "property": "optical response and colour of a metal", "method": {"name": "r²SCAN", "program": "dft", "known_error": "In our tests on 21 metals, its reflectance near 633 nm missed the measured one by 4 percentage points in the median, but by 19 to 28 in copper, TiN and AuAl₂, and in an earlier test by 38 in VN."}, "notes": ["The spectrum is that of independent particles, without local fields or spin–orbit coupling. The free electrons' damping isn't calculated, but taken as 0.1 eV. The transitions between bands are smeared by 0.1 eV, and their lifetimes, which would smooth peaks and dips, are left out.", "A reflectance is a flat surface's at normal incidence, and the colour is that of its mirror reflection in daylight. They and ε are means over polarisations. The film is free-standing and has that mean ε, and the sunlight is AM1.5G. The sphere is far smaller than the wavelength, and a value for a range is a mean over photon energy. The dip is the lowest clear local minimum from 390 to 750 nm, and its place is only rough.", "These are the figures of the magnetic order that is given, and can change much with that order. The plasma energy and colour can be far off if the moments are false. Correlation, which makes the electrons of a narrow f band heavier, is left out, so the real plasma energies are probably lower. r²SCAN misplaces the f levels of Ce and Eu, so the transitions from or to them are unreliable.", "The lowest plasmon is taken as the first energy at which ε₁ rises through zero with an ε₂ under 2, or under 5 if that zero is sharp. The strongest peak of energy loss can lie far higher. Over 8 eV ε₁ often grazes zero, so the plasmon can be many eV wide, and another zero could have counted. Its energy hasn't been tested against measurement.", "The remaining notes are on the crystal's structure and ground state.", "r²SCAN leaves the 4f electron of trivalent Ce at the Fermi level, which can make an insulator a metal. A partly filled 4f shell has several states in r²SCAN, and a calculation can end in one that is up to 0.1 eV per atom above the lowest. r²SCAN can make the volume of a compound of divalent Eu 5% too small.", "r²SCAN can choose the wrong magnetic order in a metal."], "caution": "The crystal's structure or ground state is in some doubt; see the notes after the results.", "values": {"unscreened_plasma_energy_of_free_electrons_eV": 0.77, "least_unscreened_plasma_energy_over_polarisations_eV": 0.59, "polarisation_of_plasmon_and_onset": "across c", "lowest_plasmon_eV": 12.91, "interband_onset_eV": null, "reflectance_percent": {"450 nm": 27, "550 nm": 31, "633 nm": 31, "650 nm": 30}, "permittivity_at_633_nm": {"ε1": 9.3, "ε2": 6.0}, "dip_in_reflectance": {"wavelength_nm": 440, "reflectance_percent": 27}, "interband_ε2": {"0.5 eV": 19, "0.75 eV": 12, "1 eV": 8.1, "1.25 eV": 6.4, "1.5 eV": 3.7, "2 eV": 6.4, "3 eV": 6.4, "5 eV": 3.0}, "colour_CIELAB": {"L*": 63, "a*": -3, "b*": 5, "C*": 5}, "sunlight_absorbed_by_an_opaque_piece_percent": 69, "daylight_through_a_10_nm_film_percent": 47, "width_of_hyperbolic_range_eV": 0.0, "absorption_of_a_small_sphere_in_water_um2_per_um3": {"400 to 700 nm": 11, "700 to 1350 nm": 6.2}, "mean_interband_ε2_from_800_to_2500_nm": 9.2}, "structure": {"cell": {"a": 3.596, "c": 17.54}, "sites": [["Ce", "3a", 0, 0, 0], ["Eu", "3b", 0, 0, 0.5], ["N", "6c", 0, 0, 0.2586]], "relaxed_in": "r²SCAN", "starting_structure": "a calculated one from the Alexandria database"}, "ground_state": {"method": "r²SCAN", "program": "dft", "energy_above_hull_meV_per_atom": 0, "magnetic_order": "ferromagnetic"}, "notes_on_the_results": {"notes": ["The free electrons' plasma energy is 0.77 eV (0.9 across c and 0.6 along c). The plasmon is given for light polarised across c, where the crystal conducts best. That polarisation's ε₁ first rises through zero at 0.30 eV, but with an ε₂ of 29 that is too damped to count as a plasmon. The lowest zero that is sharp, or has little loss, is the plasmon at 12.91 eV.", "Up to 8 eV, the mean ε₂ of the transitions between bands has local peaks of 8.2 at 2.4 eV and 8.4 at 3.6 eV. For light polarised across c, the ε₂ of the transitions between bands is already over 1 at 0.3 eV, the lowest energy that is looked at, so no onset is given. A clear window, in which it stays under 1 just above the plasmon, is looked for only where the plasmon lies under 5 eV.", "At 633 nm, depending on the polarisation, it reflects 32% across c and 29% along c, a contrast of 3 points.", "Between 0.5 and 5 eV, a small sphere of it in water absorbs with its most prominent peak at 4.44 eV, where its cross-section for each volume is 50 μm² per μm³ and ε is 1.0 + 4.7i for the polarisation that absorbs most. The sphere's plasmon needs ε₁ near −3.5 and a small ε₂.", "The remaining notes are on the crystal's structure and ground state.", "r²SCAN puts europium's filled 4f states too high, which often closes a gap, and then makes its magnetic order unreliable. In that functional the crystal's electrons nearly fill whole bands, so the real one may well be a semiconductor."]}, "run_times": {"this_property": ["r²SCAN single point with independent-particle optics (4 atoms, 4,000 k-points, 45 empty bands, k·p interpolation between the k-points, spin-polarised): 11 min on 16 vCPUs (Intel Xeon)."]}}